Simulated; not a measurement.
{"formula": "Rb2Pd3Se4", "space_group": "Fddd", "property": "point defect", "of": {"defect": "Ce on Pd's site", "site": ["Pd", "8a", 0.125, 0.125, 0.125]}, "method": {"name": "r²SCAN+rVV10 supercell at one k-point, searched from several starting structures in PBEsol, corrected for its size, and set against HSE06's band edges", "program": "VASP 6.6.1, with our DFT code for the band edges and the permittivity, and pydefect 0.10.1 for the correction", "known_error": "Levels of a 4f shell weren't checked against measurement, but in r²SCAN Eu's lay 1.1 and 2.9 eV nearer the valence band, in two crystals, than an empirical model of spectra puts them; formation energies were 0.5 eV off for Schottky and Frenkel pairs, nearly all in halides, and a like calculation of neutral oxygen vacancies was 0.8 eV off."}, "notes": ["Charges from +2 to −4 were calculated, in a supercell of 54 atoms whose images lie 11.0 Å apart. There, at one mean-value k-point, away from Γ, VASP relaxed 30 defect structures with PBEsol, and then, with r²SCAN+rVV10, the best at each charge that the defect held. A relaxation stops, often at its first step in the second functional, once it is predicted to gain under 4 meV more in the first or 8 meV in the second, and that gain is counted. One that runs out of steps may have up to 50 meV left. The size correction (after Kumagai and Oba) uses a static permittivity of 8.7 to 10.7 by axis. Of two sites it is on the one that is lowest at a charge of +2, by 0.06 eV in PBEsol. Its other charges were started only there, and on another site its levels may differ.", "Each charge's spin was chosen at a k-point that splits degenerate levels, and in PBEsol unless another came close there, so a higher one may be the true one. Only the nearest neighbours are listed, so longer bonds may be left out."], "caution": "Some of these results are doubtful; see the notes after them.", "structure": {"origin_choice": 2, "cell": {"a": 6.36, "b": 11.051, "c": 26.861}, "sites": [["Rb", "16g", 0.125, 0.125, 0.5502], ["Pd", "8a", 0.125, 0.125, 0.125], ["Pd", "16g", 0.125, 0.125, 0.3746], ["Se", "32h", 0.1217, 0.2914, 0.0637]], "relaxed_in": "r²SCAN+rVV10", "starting_structure": "a calculated one from the Materials Project"}, "values": {"stable_charges": null, "transition_levels": null, "formation_energy_with_fermi_level_at_valence_band_top_eV": null, "formation_energy_with_fermi_level_in_mid_gap_eV": null}, "ground_state": {"method": "r²SCAN+rVV10", "program": "our DFT code", "energy_above_hull_meV_per_atom": 0, "magnetic_order": "none"}, "notes_on_the_results": {"notes": ["The band edges are HSE06's, by our DFT code, 1.6 eV apart. Aligned by the mean electrostatic potential, HSE06's valence-band top lies 0.32 eV below r²SCAN+rVV10's, and its conduction-band bottom 0.27 eV above r²SCAN+rVV10's, whose gap is 1.04 eV with the supercell's settings. Unless it is said below, a deep level stays put while those edges move, so its depth changes by that edge's shift.", "The defect's levels aren't settled, since at a charge of −1, −2 and −3 a run didn't finish or didn't settle.", "The study goes on without counting those runs of the defect, so none of the numbers below is settled. That leaves no calculated state at a charge of −3, though one there may be stable. It may lie far lower, so any formation energy below may be far too high, and any charge beyond those that were calculated is a guess. As the Fermi level rises through the gap, the defect's charge goes from +1 to 0. (+1/0) lies 1.37 eV above the valence-band top and 0.26 eV below the conduction-band bottom. At a charge of 0 the electron has a wide orbital made of the band's own states, so that electron's energy is counted from the conduction-band bottom, and moves with it from r²SCAN to HSE06.", "At a charge of +1, with one unpaired electron and 92% of the atoms' spin on one Ce, it has 4 Se at 2.84 Å and 4 Pd at 3.04 to 3.37 Å, where Pd had 4 Se at 2.47 Å and 4 Pd at 3.19 Å, and lies 0.4 Å off the site. At a charge of 0, with two unpaired electrons and 55% of the atoms' spin on one Ce, it has 4 Se at 2.83 Å and 4 Pd at 3.14 to 3.20 Å, where Pd had 4 Se at 2.47 Å and 4 Pd at 3.19 Å.", "Formation energy, not settled: 2.74 eV with the Fermi level in mid-gap (1.93 eV at the valence-band top and 3.30 eV at the conduction-band bottom), under the conditions of growth that favour the defect most, with chemical potentials, counted from the elements at 0 K, of −4.41 eV for Ce and 0.00 eV for Pd, in equilibrium with elemental Pd and solid RbCeSe₂ from the Materials Project.", "At a charge of 0 the defect can capture a hole from the valence-band top, which frees 1.37 eV. Its luminescence isn't settled, since its levels aren't, so these numbers are only for information. The atoms then move, by 4.0 amu^½ Å in mass-weighted distance, and give 0.12 eV to phonons, so the emission peaks at 1.25 eV. Of that relaxation, 0.03 eV is the correction for the cell's size, mostly for the ions' polarisation beyond it. The motion and its forces are only those within the cell. By the forces that set off that motion, the phonons' mean energy is 14 meV, and so the Huang–Rhys factor is 8.6. That makes the band 0.10 eV wide at half its height in the cold, and 0.19 eV at 300 K. The two states' parabolas cross 3.3 eV up, which is the classical barrier to capture without light. Any error in HSE06's gap passes into these energies.", "At a charge of −1, −2 and −3 at least one starting structure didn't settle, or rearranged the whole cell, and is left out. Where Ce has a partly filled d or f shell, its levels are less sure, since r²SCAN misplaces such a shell. Spin–orbit coupling is left out, though it is strong in the f shell of Ce. This method has missed carriers that trap themselves on low-spin Co in its oxides, so it may miss one on Pd here, and a level near a band edge may in truth be deeper.", "These further numbers aren't settled. A state at a charge of −1 isn't counted, since a carrier is too loosely held for this method to be trusted on its energy. If it is counted, then by r²SCAN+rVV10's own states, at +2, +1, 0, −1 and −2, (0/−1) lies 0.13 eV below the conduction-band bottom. A carrier in a wide orbital is counted from its band edge there, and moves with it from r²SCAN to HSE06. The energy of so spread an electron depends on the cell. At its one k-point, the perfect crystal's lowest empty level lies 0.03 eV above the conduction-band bottom.", "The remaining notes are on the crystal's structure and ground state.", "At its size, the gap in r²SCAN+rVV10 is typically 20 to 40% too narrow, by our tests, and can be under half the real one."]}, "run_times": {"this_property": ["Our DFT code, r²SCAN single point, 2 runs (18 atoms): 17 s (20 k-points) and 32 s (96 k-points) on 4 vCPUs (AMD EPYC).", "Our DFT code, r²SCAN single point with band energies, 3 runs (18 atoms, 20 k-points): from 12 s (bands at 34 k-points) to 15 s (bands at 43 k-points) on 16 vCPUs (AMD EPYC), summing to 40 s.", "Our DFT code, HSE06 single point with band energies (18 atoms, 50 k-points, bands at 4 k-points): 5.9 min on 32 vCPUs (AMD EPYC).", "Our DFT code, r²SCAN single point with band energies (18 atoms, 75 k-points, bands at 4 k-points): 14 s on 4 vCPUs (AMD EPYC).", "Our DFT code, r²SCAN DFPT Γ-point phonons, permittivity and Born charges with their ground state (18 atoms, 75 k-points, further k-points of its own for the field's response): 2.0 min on 16 vCPUs (AMD EPYC).", "pydefect, finite-size charge corrections, 27 runs: 2 to 3 s each on 4 vCPUs, summing to 63 s.", "Its runs, timed or not, include those on the perfect crystal, and any on an element, but not those behind its hull of competing phases."]}}